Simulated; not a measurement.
{"formula": "BaTiSi3O9", "space_group": "P-6c2", "property": "effective masses", "method": {"name": "r²SCAN without spin–orbit coupling or phonons, as the bare bands' conductivity masses, averaged over each edge's carriers at 300 K", "program": "The DFT code and BoltzTraP2 26.3.1", "known_error": "We have no test on bands as narrow as its electrons', whose masses depend strongly on the functional, and whose real carriers often hop as small polarons, while in our tests the holes' masses of nine semiconductors were 13% off HSE06's."}, "notes": ["A carrier's mass is the harmonic mean over directions.", "The distance to the next band is the least at one k-point, among the states within 0.1 eV of the edge.", "Values are capped at 50 mₑ. A heavier mass is only rough, and the interpolation's noise can make it far too light.", "The remaining notes are on the crystal's structure and ground state.", "In a wide-gap oxide of Ti, V, Nb, Ta, Mo or W, the gap in r²SCAN is typically 0 to 15% below the measured edge of absorption, by our tests."], "values": {"electron_mass_mₑ": 6.2, "electron_masses_by_direction_mₑ": {"in the ab plane": "over 50", "along c": 2.1}, "electron_density_of_states_mass_mₑ": 13, "effective_density_of_conduction_states_at_300_K_per_cm3": 1.2e+21, "conduction_bottom_at": "Γ", "distance_to_the_next_conduction_band_eV": 0.01, "hole_mass_mₑ": 2.7, "hole_masses_by_direction_mₑ": {"in the ab plane": 7.2, "along c": 1.2}, "hole_density_of_states_mass_mₑ": 7.1, "effective_density_of_valence_states_at_300_K_per_cm3": 4.8e+20, "valence_top_at": "M", "distance_to_the_next_valence_band_eV": 0.1}, "structure": {"cell": {"a": 6.653, "c": 9.797}, "sites": [["Ba", "2a", 0, 0, 0], ["Ti", "2c", "1/3", "2/3", 0], ["Si", "6k", 0.448, 0.0443, 0.25], ["O", "6k", 0.4124, 0.2723, 0.25], ["O", "12l", 0.0969, 0.421, 0.1131]], "relaxed_in": "r²SCAN", "starting_structure": "a measured one from the Crystallography Open Database"}, "ground_state": {"method": "r²SCAN", "program": "dft", "energy_above_hull_meV_per_atom": 0, "magnetic_order": "none"}, "notes_on_the_results": {"notes": ["Electrons, whose edge lies at Γ: 150 mₑ in the ab plane and 2.14 along c, with a harmonic mean of 6.25. Their density-of-states mass, with all bands and valleys, is 13.0 mₑ. At the edge's own wavevector, the next band lies 0.06 eV higher. Among the states within 0.1 eV of the edge, that vertical distance falls to about 0.01 eV."]}, "run_times": {"this_property": ["r²SCAN single point with band energies, 5 runs (28 atoms, 48 k-points): from 12 s (bands at 24 k-points) to 1.9 min (bands at 320 k-points) on 16 vCPUs, summing to 4.5 min.", "BoltzTraP2, band interpolation and Boltzmann transport (28 atoms, 11 bands, 280 irreducible k-points): 6 s on 4 vCPUs (AMD EPYC).", "Together these used 72 vCPU-minutes."]}}